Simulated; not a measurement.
{"film": "fluorosilicate glass (SiOF) with 7% F", "guest": "Be", "charge": "0", "method": "Plane-wave PAW DFT in our DFT code, at Γ, in fixed periodic cells with one added atom of the guest. Many starts were proposed by a learned potential, and r²SCAN found every structure here, with a cutoff of 330 eV, coarse grids and a held total spin. Energies are single points at those structures, with a free spin and the program's search for lower electronic states, in r²SCAN, r²SCAN+rVV10 and PBEsol at 570 eV, and in HSE06 and DD-PBE0 at 510 eV. (The cutoffs are smooth, and the program's warnings quote their upper ends, 10% higher.) Another method may prefer another site, spin or path than r²SCAN's. DD-PBE0 is PBE0 with 1/ε∞ of exact exchange, here 0.48. A full shell with a wide gap was tested for a magnetic state only in r²SCAN. There is no spin–orbit coupling, and no thermal or zero-point term. A cell's highest filled and lowest empty Kohn–Sham levels are given where they lie at the guest, shifted for its images, which can put them outside the gap.", "cells": "The film is modelled by 5 periodic cells, with no surface, which were chosen from 12 for a low energy and a wide gap. Each was built from chosen groups, with no dangling bond, by Wooten, Winer and Weaire's bond switching on our own rough springs, at a chosen 2.1 g/cm³, so its chemistry is assumed, and a deposited film has more defects. The learned potential PET-MAD-S 1.6 then relaxed each, with or without a brief anneal, and kept whichever of 50 or more local disturbances lowered it, and r²SCAN+rVV10 relaxed it to zero stress. This record uses 3 of them.", "check_against_measurements": "This film and charge haven't been checked. In the method's main check, which it missed, singly charged ions' barriers in SiO₂ and As₂Se₃ were about a quarter too low. Six looser comparisons were from 56% too low to 31% too high, and four disputed or doubtful measurements were missed by factors of 2 to 9.", "known_errors": "Cells' barriers scatter by a median 21% of their mean. A missed chain leaves a barrier too high, and a missed site too low. Searched twice as hard from another seed, 11 barriers under 2.8 eV moved by a mean of 7% (37% at worst). Higher ones are usually too high: 11 moved by a mean of 12% (39% at worst), mostly downwards. The RPA, at r²SCAN's structures, differed from 113 full shells' barriers by a mean of 4%, and VASP's r²SCAN from 14 barriers by 1%. In cells four times as large, 9 barriers at charge +1 moved by a mean of 1.4%, and 3 other saddles weren't found again. Real films have rarer and deeper traps, and other defects, than a few small cells do.", "film_alone": {"atoms_in_a_cell": {"Si": 36, "F": 8, "O": 68}, "density_g_per_cm3": 2.2, "r²SCAN_permittivity_at_Γ_as_a_median_of_three_cells": {"static": 3.58, "optical": 2.07}, "gap_at_Γ_eV": {"r²SCAN": 6.57, "r²SCAN+rVV10": 6.45, "PBEsol": 5.86, "HSE06": 7.68, "DD-PBE0": 10.86}}, "definitions": "A cell's barrier is the highest top on the lowest chain of hops found that takes the guest from its lowest site to a site at least 10 Å away, and counts from the lowest site. The search, in r²SCAN, pulled the guest from the low sites in many directions, ran elastic bands between some of them, converged the saddles that mattered, and relaxed to both sides of each. The other methods were run only at the first site and r²SCAN's one or two highest tops, so they can miss their own highest. It's that atom's own barrier, with no field and no other defect. The charge is the whole cell's, and the barrier has no correction for its images. The film's strain energy is that of its atoms as they stand, with the guest taken away, over the untouched film. Its lasting change compares the last site with the first, each emptied and relaxed. Two of the film's atoms count as bonded up to 0.33 Å over their covalent radii's sum, unless both are Si, Ge, B or P and they share two or more N, O or C neighbours. A bond is listed as broken or made only if their distance also changes by over 0.5 Å, and a metal's contacts with metals, Si or Ge aren't listed.", "this_charge's_mean_energy_over_the_stablest_at_mid-gap_eV": {"r²SCAN": 0.0, "HSE06": 0.0}, "methods_spread_percent_of_r²SCAN's": 20, "methods_agree_on_the_cells'_order": true, "rates": {"about": "log₁₀ of the rate a second of such a move, from each method's mean barrier, with an assumed prefactor of 10¹³ a second, no field, and the film and the charge unchanged. An error of 0.2 eV is 1.5 powers of ten at 400 °C.", "100 °C": {"r²SCAN": -36.4, "r²SCAN+rVV10": -35.5, "PBEsol": -31.7, "HSE06": -37.6, "DD-PBE0": -41.7, "r²SCAN's_slowest_and_fastest_cells": [-48.3, -24.0]}, "400 °C": {"r²SCAN": -14.4, "r²SCAN+rVV10": -13.9, "PBEsol": -11.8, "HSE06": -15.1, "DD-PBE0": -17.3, "r²SCAN's_slowest_and_fastest_cells": [-21.0, -7.5]}}, "by_cell": {"cell 1": {"search": "11 paths that a learned potential proposed, 534 pulls (86 of them drawing together atoms of the film that had lost a bond) and 21 bands met 389 sites and 57 converged saddles, in 28,133 force calls, of which the last 7,708 gained little or nothing.", "r²SCAN": {"lowest_site": {"film's_bonds_changed": {"broken": {"Si–O": 1, "Si–F": 1}, "made": {"Si–Si": 1}}, "neighbours_Å": "F 1.42, O 1.46, O 1.72", "guest's_Bader_charge_e": 1.77, "cell's_moment_μB": 0, "film's_strain_energy_eV": 10.3, "atoms_within_3.6_Å_of_the_guest_xyz": "F 0.57 1.28 0.25; O -1.12 -0.76 0.55; O 0.85 -0.82 -1.24; Si 2.37 -0.11 -1.52; Si -0.09 -1.93 -2.12; Si -2.34 -0.97 1.55; O 3.07 0.42 -0.19; F -0.12 2.28 -2.12; O -0.66 -3.00 -1.08; O -1.26 -1.10 -2.83; O 2.11 1.05 -2.60; O -2.55 0.40 2.42"}, "highest_top": {"distance_from_the_lowest_site_Å": 9.6, "film's_bonds_changed_since_then": {"broken": {"Si–Si": 1}, "made": {"Si–O": 1}}, "neighbours_Å": "F 1.39, F 1.52, F 1.59", "guest's_Bader_charge_e": 1.78, "cell's_moment_μB": 0, "film's_strain_energy_eV": 10.19, "atoms_within_3.6_Å_of_the_guest_xyz": "F -0.62 1.17 -0.39; F 0.22 -1.16 -0.96; F 1.10 -0.08 1.15; Si 1.81 1.48 1.26; O -2.56 -0.18 0.81; O 2.22 1.65 -0.26; O 0.52 2.26 1.72; Si -0.66 -1.82 -2.26; O -1.53 -2.59 0.78; O -1.87 -0.82 -2.39; Si -2.41 -1.55 1.66; F 2.48 0.28 -2.39; O -1.50 -1.19 2.95; O -1.31 1.74 -2.86; F 1.91 -3.01 -0.46"}, "hops": [{"top_eV": 0.24, "neighbours_at_the_top_Å": "F 1.41, O 1.47, O 1.70", "next_site_eV": 0.0, "neighbours_there_Å": "F 1.42, O 1.48, O 1.75", "guest_moves_Å": 1.2, "film's_largest_move_Å": 3.3}, {"top_eV": 2.84, "neighbours_at_the_top_Å": "F 1.40, O 1.65, O 1.67", "next_site_eV": 2.57, "neighbours_there_Å": "F 1.41, O 1.75, O 1.77, O 1.84", "guest_moves_Å": 5.1, "film's_largest_move_Å": 4.5, "lesser_sites_passed": 4}, {"top_eV": 3.17, "neighbours_at_the_top_Å": "F 1.39, O 1.62, O 1.80, F 1.95", "next_site_eV": 2.76, "neighbours_there_Å": "F 1.39, F 1.58, O 1.62", "guest_moves_Å": 3.3, "film's_largest_move_Å": 1.4, "lesser_sites_passed": 2}, {"top_eV": 3.16, "neighbours_at_the_top_Å": "F 1.39, O 1.71, F 1.80", "next_site_eV": 2.64, "neighbours_there_Å": "F 1.40, O 1.63, O 1.65", "guest_moves_Å": 1.9, "film's_largest_move_Å": 0.6, "lesser_sites_passed": 1}, {"top_eV": 3.69, "neighbours_at_the_top_Å": "F 1.39, F 1.52, F 1.59", "next_site_eV": 3.27, "neighbours_there_Å": "F 1.42, F 1.61, F 1.69, O 1.74", "guest_moves_Å": 2.3, "film's_largest_move_Å": 1.9, "lesser_sites_passed": 1}], "film's_bonds_changed_at_the_end": {"broken": {"Si–Si": 1}, "made": {"Si–O": 1}}, "lasting_change_in_the_film_eV": 3.74}}, "cell 2": {"search": "10 paths that a learned potential proposed, 311 pulls (80 of them drawing together atoms of the film that had lost a bond) and 20 bands met 274 sites and 38 converged saddles, in 19,096 force calls, of which the last 7,739 gained little or nothing.", "r²SCAN": {"lowest_site": {"film's_bonds_changed": {"broken": {"Si–O": 2, "Si–F": 1}, "made": {"Si–Si": 1, "Si–O": 1}}, "neighbours_Å": "F 1.41, O 1.46, F 1.73", "guest's_Bader_charge_e": 1.78, "cell's_moment_μB": 0, "film's_strain_energy_eV": 10.03, "atoms_within_3.6_Å_of_the_guest_xyz": "F -0.13 0.96 -1.02; O -0.48 -0.34 1.34; F 1.25 -1.09 -0.50; Si -0.59 -0.92 2.80; Si 2.86 -0.89 -0.70; O 3.14 0.53 -0.03; O -2.06 -1.88 -1.82; O 1.89 2.66 0.84"}, "highest_top": {"distance_from_the_lowest_site_Å": 10.5, "film's_bonds_changed_since_then": {"broken": {"Si–Si": 1, "Si–O": 3}, "made": {"Si–O": 3, "Si–F": 1}}, "neighbours_Å": "O 1.44, O 1.57", "guest's_Bader_charge_e": 1.78, "cell's_moment_μB": 0, "highest_filled_level": {"over_the_film's_valence_edge_eV": 2.09, "share_on_the_guest": 0.0}, "lowest_empty_level": {"over_the_film's_valence_edge_eV": 5.78, "share_on_the_guest": 0.43}, "film's_strain_energy_eV": 11.32, "atoms_within_3.6_Å_of_the_guest_xyz": "O 0.42 0.47 -1.30; O -1.35 -0.32 0.73; O 0.19 1.82 1.62; Si -0.68 1.05 -2.38; Si -2.65 0.52 -0.12; O -2.07 0.96 -1.52; O 0.68 -2.73 0.41; Si -1.47 -0.97 2.33; F -1.45 -2.00 -1.58; O -0.65 0.04 3.25; O 1.85 -2.11 -1.82; Si 0.73 3.23 0.94; O -0.11 3.51 -0.39; O -2.94 1.81 0.75; Si -0.54 1.66 3.09; O -0.92 -2.44 2.41"}, "hops": [{"top_eV": 4.42, "top_is": "the highest point of a pull or a band, as no saddle converged", "neighbours_at_the_top_Å": "F 1.40, O 1.48, F 1.69", "next_site_eV": 0.3, "neighbours_there_Å": "F 1.41, O 1.46, F 1.72", "guest_moves_Å": 0.3, "film's_largest_move_Å": 2.6}, {"top_eV": 1.08, "neighbours_at_the_top_Å": "F 1.40, O 1.45, F 1.62", "next_site_eV": 0.73, "neighbours_there_Å": "F 1.42, O 1.46, F 1.63", "guest_moves_Å": 1.2, "film's_largest_move_Å": 3.8}, {"top_eV": 3.69, "neighbours_at_the_top_Å": "O 1.41, F 1.59, O 1.96", "next_site_eV": 1.39, "neighbours_there_Å": "O 1.47, O 1.49, O 1.79", "guest_moves_Å": 3.3, "film's_largest_move_Å": 1.1, "lesser_sites_passed": 4}, {"top_eV": 2.6, "neighbours_at_the_top_Å": "O 1.45, O 1.56, O 1.71", "next_site_eV": 0.87, "neighbours_there_Å": "O 1.47, O 1.67, O 1.69, O 1.79", "guest_moves_Å": 2.0, "film's_largest_move_Å": 2.0}, {"top_eV": 3.2, "neighbours_at_the_top_Å": "O 1.46, O 1.52, O 1.55", "next_site_eV": 0.44, "neighbours_there_Å": "O 1.45, O 1.57, O 1.57", "guest_moves_Å": 3.1, "film's_largest_move_Å": 2.0, "lesser_sites_passed": 5}, {"neighbours_at_the_top_Å": "O 1.44, O 1.57", "next_site_eV": 4.05, "neighbours_there_Å": "O 1.48, O 1.64, O 1.65", "guest_moves_Å": 5.0, "film's_largest_move_Å": 1.3, "lesser_sites_passed": 5}], "film's_bonds_changed_at_the_end": {"broken": {"Si–Si": 1, "Si–O": 3}, "made": {"Si–O": 3, "Si–F": 1}}, "lasting_change_in_the_film_eV": -4.0}}, "cell 3": {"search": "6 paths that a learned potential proposed, 408 pulls (88 of them drawing together atoms of the film that had lost a bond) and 14 bands met 192 sites and 24 converged saddles, in 15,682 force calls, of which the last 3,907 gained little or nothing.", "r²SCAN": {"lowest_site": {"film's_bonds_changed": {"broken": {"Si–O": 2}, "made": {"Si–Si": 1}}, "neighbours_Å": "O 1.45, O 1.46, F 1.69", "cell's_moment_μB": 0, "film's_strain_energy_eV": 9.49, "atoms_within_3.6_Å_of_the_guest_xyz": "O 0.44 -0.73 -1.17; O -0.22 1.40 0.32; F -0.79 -1.04 1.07; Si -0.21 2.69 -0.61; Si -1.89 -2.10 0.48; Si 0.55 -1.35 -2.64; O -2.93 -1.22 -0.36; O -1.12 -3.15 -0.40; O 1.13 2.78 -1.54; O -1.49 2.78 -1.59; O 2.26 1.24 2.42"}, "highest_top": {"distance_from_the_lowest_site_Å": 2.6, "film's_bonds_changed_since_then": {"broken": {"Si–O": 1}, "made": {"Si–O": 1}}, "neighbours_Å": "O 1.51, O 1.57, O 1.62, O 1.90", "guest's_Bader_charge_e": 1.76, "cell's_moment_μB": 0, "film's_strain_energy_eV": 11.84, "atoms_within_3.6_Å_of_the_guest_xyz": "O -1.03 0.84 -0.73; O 0.54 -1.20 -0.85; O 1.47 0.52 0.46; O -0.90 -0.49 1.60; Si -1.23 2.27 -0.07; Si 2.31 -1.24 -0.77; Si 1.56 2.08 0.86; O 0.22 2.87 0.40; Si 0.89 -1.26 -2.51; Si -2.20 0.51 1.99; Si -0.18 -1.67 2.53; O -2.02 1.97 1.36; O 0.38 -2.85 1.62; O 1.10 0.17 -3.28; O 2.56 -2.45 0.27; F 0.98 -0.97 3.32"}, "hops": [{"top_eV": 2.74, "neighbours_at_the_top_Å": "O 1.51, O 1.57, O 1.62, O 1.90", "next_site_eV": 0.36, "neighbours_there_Å": "O 1.45, O 1.57, O 1.59", "guest_moves_Å": 4.2, "film's_largest_move_Å": 2.4, "lesser_sites_passed": 5}, {"top_eV": 2.61, "neighbours_at_the_top_Å": "O 1.46, O 1.53, O 1.58", "next_site_eV": 0.79, "neighbours_there_Å": "O 1.45, O 1.55, O 1.64", "guest_moves_Å": 3.7, "film's_largest_move_Å": 1.9, "lesser_sites_passed": 5}, {"top_eV": 1.83, "top_is": "the highest point of a pull or a band, as no saddle converged", "neighbours_at_the_top_Å": "O 1.44, O 1.65, O 1.81", "next_site_eV": 0.92, "neighbours_there_Å": "O 1.46, O 1.70, O 1.71, O 1.78, Si 2.23", "guest_moves_Å": 0.8, "film's_largest_move_Å": 0.7, "lesser_sites_passed": 2}, {"top_eV": 2.09, "neighbours_at_the_top_Å": "O 1.49, O 1.50, O 1.69", "next_site_eV": 0.65, "neighbours_there_Å": "O 1.46, O 1.46, F 1.70", "guest_moves_Å": 2.3, "film's_largest_move_Å": 4.2, "lesser_sites_passed": 2}, {"top_eV": 1.36, "top_is": "the highest point of a pull or a band, as no saddle converged", "neighbours_at_the_top_Å": "O 1.45, O 1.48, F 1.75", "next_site_eV": 0.5, "neighbours_there_Å": "O 1.46, F 1.67, Si 2.21", "guest_moves_Å": 0.7, "film's_largest_move_Å": 2.9, "lesser_sites_passed": 2}, {"top_eV": 1.93, "top_is": "a site with next to no barrier beside it", "neighbours_at_the_top_Å": "O 1.46, F 1.67, O 1.76, O 1.76", "next_site_eV": 1.93, "neighbours_there_Å": "O 1.46, F 1.67, O 1.76, O 1.76", "guest_moves_Å": 2.1, "film's_largest_move_Å": 1.2}], "film's_bonds_changed_at_the_end": {"broken": {"Si–Si": 1, "Si–O": 1}, "made": {"Si–O": 2}}, "lasting_change_in_the_film_eV": 2.85}}}, "doubts": ["Some of these results are doubtful; see the notes after them."], "notes_on_the_results": {"doubts": ["At the highest top in cell 1, in r²SCAN, r²SCAN+rVV10, PBEsol, HSE06 and DD-PBE0, an electron lies in the film, away from the guest.", "In cell 1 the guest leaves the film damaged, so a lower way probably exists, which may be a collective one.", "In cell 3 the guest leaves the film damaged, so a lower way probably exists, which may be a collective one."]}, "run_times": ["further relaxations at one charge, in r²SCAN at the searches' cutoff, in our DFT code, 3 runs (113 atoms): 1,173 to 3,904 s each on 8 vCPUs (AMD EPYC, Intel Xeon).", "a stretch of the search for hops, in r²SCAN at the searches' cutoff, in our DFT code, 14 runs (113 atoms): 1,428 to 8,175 s each on 16 vCPUs (AMD EPYC, AMD EPYC 9755, Intel Xeon, Intel Xeon 6975P-C, Intel Xeon Platinum 8488C).", "searches for saddles and their ends with a learned potential, and not DFT, 6 runs (113 atoms): 560 to 876 s each on one shared H100.", "saddles from proposed paths, in r²SCAN at the searches' cutoff, in our DFT code, 3 runs (113 atoms): 5,231 to 11,678 s each on 8 vCPUs (Intel Xeon).", "a stretch of the search for hops, in r²SCAN at the searches' cutoff, in our DFT code, 2 runs (113 atoms): 476 to 969 s each on one H100.", "single points in r²SCAN, with the search for lower states, in our DFT code, 12 runs (112 to 113 atoms): 57 to 1,138 s each on 8 vCPUs (AMD EPYC 9755, Intel Xeon 6975P-C, Intel Xeon Platinum 8488C).", "single points in r²SCAN, then r²SCAN+rVV10, then PBEsol, with the search for lower states, in our DFT code, 8 runs (113 atoms): 72 to 645 s each on 8 vCPUs (AMD EPYC 9755, Intel Xeon 6975P-C, Intel Xeon Platinum 8259CL).", "single points in HSE06, then DD-PBE0, with the search for lower states, in our DFT code, 5 runs (113 atoms): 16 to 38 s each on one H100.", "relaxations of the film with the guest taken out, in r²SCAN at the searches' cutoff, in our DFT code, 3 runs (112 atoms): 561 to 698 s each on 4 vCPUs (AMD EPYC, AMD EPYC 9755).", "single points in HSE06, then DD-PBE0, with the search for lower states, in our DFT code, 3 runs (113 atoms): 210 to 253 s each on 16 vCPUs (AMD EPYC 9755)."]}